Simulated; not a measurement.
{"formula": "LaAg3Ti4O12", "space_group": "Im-3", "property": "plasma frequency and Fermi velocity", "method": {"name": "r²SCAN", "program": "The DFT code and BoltzTraP2 26.3.1", "known_error": "In our tests on 28 metals, its plasma frequencies missed the measured ones by 13% in the median and were mostly too high, most of all in the magnets Fe and FeSn, at 1.7 and 2.6 times the measured."}, "notes": ["BoltzTraP2 interpolated the bands from 57 irreducible k-points. The sums over the Fermi surface are at 300 K, without spin–orbit coupling. The plasma frequency is Drude's, unscreened. All electrons are taken to have one mean free path λ, which isn't calculated. Correlations that make electrons heavier are left out.", "These are the figures of the magnetic order that is given, and can change much with that order.", "The remaining notes are on the crystal's structure and ground state.", "Without a U, r²SCAN can turn an insulating oxide or halide with moments into a metal.", "r²SCAN can give a metal moments that are too large, or that the real one lacks, and can choose the wrong order."], "structure": {"cell": {"a": 7.649}, "sites": [["Ag", "6b", 0, 0.5, 0.5], ["La", "2a", 0, 0, 0], ["Ti", "8c", 0.25, 0.25, 0.25], ["O", "24g", 0, 0.1962, 0.2833]], "relaxed_in": "r²SCAN", "starting_structure": "a calculated one from the Open Quantum Materials Database"}, "values": {"plasma_frequency_eV": 1.48, "rms_fermi_velocity_1e5_m_per_s": 1.92, "resistivity_times_mean_free_path_1e-16_ohm_m2": 43.6, "spin_polarisation_of_current_percent": -100}, "ground_state": {"method": "r²SCAN", "program": "dft", "energy_above_hull_meV_per_atom": 22, "magnetic_order": "ferromagnetic"}, "notes_on_the_results": {"notes": ["The mean plasma frequency is 0.00 eV for the majority spin and 1.48 eV for the minority spin, which add in squares. In these sums the two spins have 0.00 and 0.25 states per eV and atom. With one relaxation time, the current's spin polarisation is 100%, in favour of the minority spin.", "The remaining notes are on the crystal's structure and ground state.", "The ground state's Fermi level lies about 0.4 eV below a gap of about 0.8 eV, with 2 holes between them for every 20 atoms."]}, "run_times": {"this_property": ["r²SCAN single point with band energies, 3 runs (20 atoms, 8×8×8 k-mesh, spin-polarised): from 15 s (bands at 24 k-points) to 65 s (bands at 320 k-points) on 16 vCPUs (AMD EPYC), summing to 1.7 min.", "BoltzTraP2, band interpolation and Boltzmann transport, 2 runs (20 atoms, 6 bands): 3 s (24 irreducible k-points) and 3 s (57 irreducible k-points) on 4 vCPUs (Intel Xeon).", "Together these used 27 vCPU-minutes."]}}